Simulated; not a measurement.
{"formula": "TaV4Mn5", "space_group": "P4/mmm", "property": "magnetic moments under pressure", "method": {"name": "r²SCAN, from cells of slightly less and more volume with the shape and atoms relaxed, at 0 K", "program": "dft", "known_error": "In our tests of r²SCAN on three strongly magnetic metals, the net moment's fall with pressure was within 12% of the measured one in two of them, but three times too small in YFe₂, and in 29 crystals whose d ln m/d ln V was 1 or more, another meta-GGA found no magnetic order in half, and typically differed by a factor of two in the rest."}, "notes": ["r²SCAN can give V, Cr or Mn moments that are too large, or that the real metal lacks, and may then make it far too soft. In one test, on ten metals in which a third or more of the atoms were of those elements and had at least 1 μB, three bulk moduli were 24 to 43% below the measured ones, and the rest within 18%.", "The values leave out spin–orbit coupling.", "The remaining notes are on the crystal's structure and ground state.", "r²SCAN can give a metal moments that are too large, or that the real one lacks, and can choose the wrong order.", "r²SCAN's large moments on V made several metals' volumes over 5% too large in our tests."], "structure": {"cell": {"a": 2.958, "c": 15.585}, "sites": [["Ta", "1a", 0, 0, 0], ["V", "2g", 0, 0, 0.2102], ["V", "2g", 0, 0, 0.4036], ["Mn", "1d", 0.5, 0.5, 0.5], ["Mn", "2h", 0.5, 0.5, 0.1177], ["Mn", "2h", 0.5, 0.5, 0.3081]], "relaxed_in": "r²SCAN", "starting_structure": "a calculated one from the Alexandria database"}, "values": {"log_moment_slope_with_log_volume": 1.83, "hydrostatic_bulk_modulus_GPa": 104}, "ground_state": {"method": "r²SCAN", "program": "dft", "energy_above_hull_meV_per_atom": 25, "magnetic_order": "antiferromagnetic"}, "notes_on_the_results": {"notes": ["With 2% less and more volume (steps of 0.02 in ln V), and the shape and atoms relaxed, in the same magnetic order, the pressure changes by +2.15 and −2.03 GPa, which is a bulk modulus of 104 GPa. Each 1% of volume changes a by 0.28% and c by 0.44%.", "The integral of the spin density's size, which is 2.40 μB per atom, changes by −3.82% when squeezed and by +3.52% when stretched, so d ln m/d ln V is 1.83."]}, "run_times": {"this_property": ["r²SCAN relaxation in a fixed cell, 7 runs (20 atoms, 324 k-points, spin-polarised): from 49 s to 2.6 min (both of those: 3 steps) on 16 vCPUs, summing to 11 min."]}}